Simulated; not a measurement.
{"formula": "HgSe", "space_group": "F-43m", "property": "a calculation that gave no result", "of": {"calculation": "the study of a defect", "settings": {"put": "vacancy", "on": "Hg", "light": true}}, "method": {"name": "the study of a defect, for the crystal as relaxed in r²SCAN+rVV10", "program": "dft"}, "notes": ["The remaining notes are on the crystal's structure and ground state.", "A real form can lie above another if it is made at high pressure or temperature. DFT can also misrank two forms, as r²SCAN puts rutile above anatase, and hcp Co above bcc."], "caution": "The crystal's structure or ground state is in some doubt; see the notes after the results.", "structure": {"cell": {"a": 6.145}, "sites": [["Hg", "4a", 0, 0, 0], ["Se", "4c", 0.25, 0.25, 0.25]], "relaxed_in": "r²SCAN+rVV10", "starting_structure": "a measured one from the Crystallography Open Database"}, "ground_state": {"method": "r²SCAN+rVV10", "program": "dft", "energy_above_hull_meV_per_atom": 24, "magnetic_order": "none"}, "notes_on_the_results": {"notes": ["The crystal has no gap in HSE06, so its defects have no levels.", "The remaining notes are on the crystal's structure and ground state.", "The crystal lies 24 meV per atom above another structure of this formula, one from the Materials Project in space group P3_221.", "The ground state's bands, in r²SCAN+rVV10, touch or overlap only slightly, and that functional can close a real gap."]}, "run_times": {"this_calculation": ["r²SCAN single point, 2 runs (2 atoms): 5 s (6×6×6 k-mesh) and 7 s (15×15×15 k-mesh) on 4 vCPUs (AMD EPYC).", "r²SCAN single point with band energies, 3 runs (2 atoms, 9×9×9 k-mesh): from 5 s (bands at 2 k-points) to 9 s (bands at 413 k-points) on 4 vCPUs (AMD EPYC), summing to 20 s.", "HSE06 single point (2 atoms, 6×6×6 k-mesh): 6 s on 16 vCPUs (AMD EPYC).", "Together these used 3.7 vCPU-minutes."]}}